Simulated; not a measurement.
{"formula": "Pd4AgAu5", "space_group": "P4/mmm", "property": "Mössbauer parameters", "of": {"nucleus": "197Au"}, "method": {"name": "r²SCAN", "program": "dft", "known_error": "Those of linear gold(I) were 11 to 38% too small, and those of square-planar gold(III) up to 1.9 mm/s off, most of all where the measured one is near zero."}, "notes": ["Spin–orbit coupling is left out, which can move the gradients at and beside Au. In our tests it moved some heavy elements' by next to nothing, and Bi's in Bi₂Se₃ by over half."], "values": {"sites": {"Au1": {"isomer_shift_mm_per_s": null, "quadrupole_splitting_mm_per_s": -0.1, "Vzz_1e21_V_per_m2": -0.91, "asymmetry": 0, "Vzz_axis": "along c"}, "Au2": {"isomer_shift_mm_per_s": null, "quadrupole_splitting_mm_per_s": 0.26, "Vzz_1e21_V_per_m2": 2.48, "asymmetry": 0, "Vzz_axis": "along c"}, "Au3": {"isomer_shift_mm_per_s": null, "quadrupole_splitting_mm_per_s": -0.06, "Vzz_1e21_V_per_m2": -0.6, "asymmetry": 0, "Vzz_axis": "along c"}}}, "structure": {"cell": {"a": 3.227, "c": 15.883}, "sites": [["Pd", "2g", 0, 0, 0.2036], ["Pd", "2g", 0, 0, 0.4013], ["Ag", "1a", 0, 0, 0], ["Au", "1d", 0.5, 0.5, 0.5], ["Au", "2h", 0.5, 0.5, 0.1053], ["Au", "2h", 0.5, 0.5, 0.3029]], "relaxed_in": "r²SCAN", "starting_structure": "a calculated one from the Alexandria database"}, "ground_state": {"method": "r²SCAN", "program": "dft", "energy_above_hull_meV_per_atom": 31, "magnetic_order": "none"}, "notes_on_the_results": {"notes": ["The parameters are for atoms at rest. Velocities are for the γ ray of 77.3 keV. The splitting has the sign of eQVzz, for the ground level's tabulated quadrupole moment Q of +547 mb (Stone, IAEA, INDC(NDS)-0833, 2021). A site's number counts its element's sites in the structure's order.", "At Au1 the isomer shift comes out as +0.85 mm/s.", "At Au2 the isomer shift comes out as +0.75 mm/s.", "At Au3 the isomer shift comes out as +0.82 mm/s.", "By Löwdin's projections in the DFT code, Au1's d orbitals hold 9.74 electrons, and dxy + dx²−y² − (dxz + dyz)/2 − dz² is 0.00, with z along the axis of Vzz; Au2's d orbitals hold 9.79 electrons, and dxy + dx²−y² − (dxz + dyz)/2 − dz² is 0.00, with z along the axis of Vzz; Au3's d orbitals hold 9.75 electrons, and dxy + dx²−y² − (dxz + dyz)/2 − dz² is 0.00, with z along the axis of Vzz. These counts move charge from anions to cations, so they compare only between sites with like neighbours, and to about 0.03 electron. A positive imbalance makes Vzz more positive, but uneven p orbitals, which aren't counted, often outweigh it.", "The isomer shift is against a source in Pt, from the density at the nucleus by a straight line that is fitted to the measured shifts of 12 sites. It misses those by nearly a fifth of their range, so the shift isn't given as a value."]}, "run_times": {"this_property": ["r²SCAN single point with electric field gradients (10 atoms, 2,400 k-points): 2.2 min on 4 vCPUs (Intel Xeon).", "r²SCAN single point with electric field gradients on a coarser k-mesh as a check (10 atoms, 1,176 k-points): 40 s on 4 vCPUs (Intel Xeon).", "r²SCAN single point (10 atoms, 512 k-points): 33 s on 4 vCPUs (AMD EPYC).", "Together these used 14 vCPU-minutes."]}}